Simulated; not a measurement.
{"formula": "HgCd4O5", "space_group": "I4/m", "property": "surface energy and work function", "of": {"face": "(1 0 0)", "termination": "half a plane of HgO, with CdO at 0.79 Å beneath it as cut"}, "method": {"name": "r²SCAN on a slab", "program": "dft", "known_error": "In our r²SCAN tests, work functions were 0.2 eV too low on average and up to 0.7 (37 faces of 16 crystals), and five elements' mean surface energies within 21% of measurement; compounds' are untested."}, "notes": ["The surface stress is rough: in our test on one face of a metal, it went from 0.8 to 1.9 N/m with the mesh and the thickness.", "The cut leaves half of one plane on each side, and a face that ends in a whole plane can have very different values.", "The cut breaks 16.9 Cd–O (2.32 to 2.39 Å) and 5.6 Hg–O (2.45 Å) bonds per nm², for the two new faces together.", "The slab is bare and stoichiometric. A learned potential (PET-OMat) chose its cut and starting positions, from which r²SCAN relaxed it. A reconstruction may have been missed, and no other thickness was tried.", "The values leave out spin–orbit coupling."], "values": {"surface_energy_J_per_m2": 0.89, "work_function_eV": 4.9, "tensile_surface_stress_averaged_over_directions_N_per_m": 1.4, "outer_atoms_move_out_from_slab_middle_A": {"Hg": -0.02, "O": -0.13}}, "structure": {"cell": {"a": 7.514, "c": 4.711}, "sites": [["Hg", "2a", 0, 0, 0], ["Cd", "8h", 0.1989, 0.3969, 0], ["O", "2b", 0, 0, 0.5], ["O", "8h", 0.1061, 0.6912, 0]], "relaxed_in": "r²SCAN", "starting_structure": "a calculated one from the Alexandria database", "slab": {"atoms": 60, "thickness_A": 11.3, "surface_cell": {"a": 4.71, "b": 15.03, "gamma": 90.0}}}, "ground_state": {"method": "r²SCAN", "program": "dft", "energy_above_hull_meV_per_atom": 46, "magnetic_order": "none"}, "notes_on_the_results": {"notes": ["Another cut of this face gives 0.9 J/m², as the mean of its two sides."]}, "run_times": {"this_property": ["The learned potential PET-OMat, first guess at the structure, which DFT may not use (10 atoms): 13 s on 4 vCPUs (AMD EPYC).", "The learned potential PET-OMat, screening and relaxations of candidate slabs, 3 runs (at most 112 atoms): from 57 s (1 face) to 8.3 min (14 faces) on 16 vCPUs (AMD EPYC), summing to 10 min.", "r²SCAN relaxation in a fixed cell, 5 runs (cell with vacuum): from 36 s (30 atoms, 40 k-points, 4 steps) to 3.7 min (100 atoms, 12 k-points, 5 steps) on 16 vCPUs (AMD EPYC), summing to 8.4 min.", "r²SCAN single point, 8 runs: from 38 s (10 atoms, 1,728 k-points) to 5.3 min (100 atoms, 30 k-points, cell with vacuum) on 16 vCPUs, summing to 13 min.", "r²SCAN single point, 2 runs: 5 s (20 atoms, 864 k-points) and 6 s (60 atoms, 48 k-points, cell with vacuum) on one H100 GPU.", "r²SCAN single point with band energies (100 atoms, 30 k-points, bands at 14 k-points, cell with vacuum): 7.2 min on 16 vCPUs (AMD EPYC).", "Together these used 10 vCPU-hours and 11 s of an H100.", "These runs were for 5 cuts of its faces together."]}}